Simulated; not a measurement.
{"formula": "Tl3VS4", "space_group": "I-43m", "property": "relaxed structure and ground state", "method": {"name": "PBE+U (U = 2.4 eV on V)", "program": "dft", "in_general": "The crystal is relaxed with density functional theory in a plane-wave PAW code, using PBE+U, with spin. That is PBE, a GGA functional, with Dudarev's U of 2.4 eV on V, 2.8 eV on Cr, 3.9 eV on Mn, 3.5 eV on Fe, 3.32 eV on Co, 6.2 eV on Ni, 4.38 eV on Mo and 6.2 eV on W. DFT starts from a learned potential's guess (PET-MAD or PET-OMat) where that lies near the starting structure, and from the starting structure too where the guess goes far. A few collinear magnetic orders are tried wherever a moment survives, and the relaxation keeps the starting symmetry unless such an order, or an order of the orbitals, lowers it. All this is at 0 K, for perfectly ordered crystals, without zero-point energy, spin–orbit coupling or long-range dispersion forces. Each U acts on the metal's d orbitals, made orthogonal to its neighbours' orbitals. The values are those that Wang et al. use (2021, Sci. Rep. 11, 15496), but we refitted V's, Cr's and Fe's to measured enthalpies, since theirs act on other orbitals and are too strong on these. With a U the d electrons can settle in several states, so the DFT code searches for the lowest within the cell. Where its orbitals have less symmetry than the crystal, the atoms are free to follow.", "caveats": ["Spin–orbit coupling, which is left out, may narrow this gap. In our tests on 202 insulators with thallium, pooled over methods from PBE and r²SCAN to hybrids and G₀W₀, it took 0.15 eV off the gap in the median, and up to 1.0."]}, "values": {"volume_Å3_per_atom": 28.41, "density_g_per_cm3": 5.79, "band_gap_eV": 2.08, "least_direct_gap_eV": 2.08, "magnetic_order": "none"}, "structure": {"cell": {"a": 7.689}, "sites": [["Tl", "6b", 0, 0.5, 0.5], ["V", "2a", 0, 0, 0], ["S", "8c", 0.1629, 0.1629, 0.1629]], "relaxed_in": "PBE+U (U = 2.4 eV on V)", "starting_structure": "a measured one from the Crystallography Open Database", "before_relaxation": {"space_group": "I-43m", "cell": {"a": 7.504}, "sites": [["Tl", "6b", 0, 0.5, 0.5], ["V", "2a", 0, 0, 0], ["S", "8c", 0.167, 0.167, 0.167]]}}, "measured": ["Measured at an unlisted temperature: a = 7.504 Å (Comptes Rendus Hebdomadaires des Seances de l'Academie des Sciences, Serie C, Sciences Chimiques 287, 47, 1978; COD 1530958). The relaxed volume is 7.6% larger. In the measured cell, the relaxed fractional coordinates put every atom within 0.06 Å of its measured place."], "notes_on_the_results": {"notes": ["Relaxed Tl₃VS₄: space group I-43m, 8 atoms in the primitive cell, 28.41 Å³ per atom, 5.79 g/cm³", "Neighbours: Tl has 4 S at 3.14 Å [TlS₄, with angles of 69 and 133°]. V has 4 S at 2.17 Å [VS₄ tetrahedron]. S has 1 V at 2.17 Å and 3 Tl at 3.14 Å. The shortest Tl–Tl distance is 3.84 Å and Tl–V 3.84 Å.", "Formation energy: not given, since in PBE+U it is measured from an energy of V fitted to oxides and halides, which may not hold here. In our tests in r²SCAN+U such fitted energies put FeS₂, MoS₂, VN, WC and NiAl 0.3 to 0.6 eV per atom above their measured enthalpies.", "Energy above competing phases: not given, for the same reason.", "Magnetism: no moments survive from a start with parallel spins.", "Occupations of the d shells' natural orbitals, out of 1 for each spin, with U = 2.4 eV on V: V, 0.41 × 3, 0.31 × 2 in both spins.", "Band gap (PBE+U): 2.08 eV, direct, at N. The valence bands are as high at H, to within 0.01 eV. Spin–orbit coupling, which is left out, may narrow this gap. In our tests on 202 insulators with thallium, pooled over methods from PBE and r²SCAN to hybrids and G₀W₀, it took 0.15 eV off the gap in the median, and up to 1.0."], "on_the_method": {"caveats": ["Formation energy: not given, since in PBE+U it is measured from an energy of V fitted to oxides and halides, which may not hold here. In our tests in r²SCAN+U such fitted energies put FeS₂, MoS₂, VN, WC and NiAl 0.3 to 0.6 eV per atom above their measured enthalpies."]}}, "run_times": {"this_calculation": ["PBE+U single point (8 atoms, 4×4×4 k-mesh, spin-polarised): 9 s on 4 vCPUs (AMD EPYC).", "PBE+U relaxation, 2 runs (8 atoms): 7 s (4×4×4 k-mesh, 5 steps) and 8 s (6×6×6 k-mesh, 3 steps) on 4 vCPUs (AMD EPYC).", "PBE+U single point with band energies, 2 runs (8 atoms, 6×6×6 k-mesh): 7 s (bands at 37 k-points) and 13 s (bands at 32 k-points) on 4 vCPUs.", "Together these used 2.9 vCPU-minutes."]}}